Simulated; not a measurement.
{"material": "amorphous Ge₀.₉Ti₀.₁O₂ on monolayer WS₂", "family": "amorphous insulators on monolayer channels", "design": {"channel": "WS2", "host": "Ge", "guest": "Ti", "share": 0.1, "nitrogen": 0}, "what": "one periodic stack of amorphous Ge₀.₉Ti₀.₁O₂ and monolayer WS₂, with two interfaces", "formula": "Ti4W12Ge37H8O86S24", "method": "A stack is periodic, with one perfect trigonal prismatic sheet of 12 formula units between the two faces of a film of the insulator. The film was melted and quenched alone by the learned potential PET-MAD, with every mass set to 25 u, and four hydrogens on each face, which extra anions balance (two H₂O in an oxide). Restraints kept it within 21 Å, the anions apart, and each hydrogen on an anion near its face. That potential, with D3's dispersion, laid the sheet on the film and set the stack's height. Then r²SCAN+rVV10 relaxed its atoms for up to about eight steps at Γ, and r²SCAN at one other k-point lined up the sheet and the film's middle by the potentials at their atoms. The insulator's edges are medians over 6 cells of the glass alone, which PET-MAD quenched and r²SCAN relaxed. They are from PBE0 with 1/ε∞ of exact exchange, in one snapshot of PET-MAD's zero-point and 300 K vibrations. The sheet is cut from the 2H crystal, as r²SCAN+rVV10 relaxes that. Its edges are the free sheet's in HSE06, each moved as spin–orbit coupling moves r²SCAN's. The code is our DFT code, but for the crystal, the spin–orbit shifts and the glass's ε∞, which are VASP's.", "check_against_measurements": {"summary": "This method failed its check, against 20 barriers for holes by photoemission on MoS₂ and WS₂ of one or more layers. A change of insulator was 1.31 eV off (root mean square), where 0.5 was allowed and predicting no change gives 1.28. The values were 1.0 eV off, and the worst, one each of TiO₂ and ZnO, 2.5 eV. Three changes of channel on silica were 0.95 eV off, against 0.57. Six conduction edges by internal photoemission were from 0.4 eV too low to 1.4 eV too high. These figures are from before hydrogen was tethered to the anions in the melt. The channel's gap, which the barrier for electrons subtracts, is unchecked, as are the density, the permittivity and the bonds.", "properties": {}}, "caveats": ["The barriers rest on the dipoles of the film's faces, which the potential and the assumed amount of hydrogen set, and the standard errors leave that out. The potential feels no long-range field, and nothing keeps a film unpolarised. So a stack's barriers are for the film's middle, between faces whose own can differ by 2 eV. An insulator that is grown on a sheet may meet it quite differently, and its screening of the sheet's gap isn't included.", "A stack has a gap if r²SCAN gives it over 0.3 eV at its one k-point. The others are averaged in, and the mean is unsound if they are the majority.", "By our own rule, a cell is partly crystallised if its cations' strongest Bragg peak is over half a perfect crystal's. Glassy ones have 0.15 to 0.4 of it, and some lie between.", "The hybrid's gaps of these glasses can miss those of real films by about 2 eV either way. Silica's is 9.9 eV against a measured 8.9 (Afanas'ev and Stesmans, 2000).", "The quick quench leaves defects in some films, such as molecules of water, or silicon with under four anions."], "this_stack": {"electron_barrier_ev": -0.125, "hole_barrier_ev": 4.778, "r2scan_gap_at_one_k_point_ev": 1.036}, "mean_of_all_stacks": {"electron_barrier_ev": 0.272, "hole_barrier_ev": 4.384, "percent_with_a_gap": 100.0}, "partly_crystallised": false, "strongest_bragg_peak_of_the_cations": 0.19, "closest_pair_across_without_hydrogen": {"atoms": "S–O", "angstrom": 2.89}, "hydrogens_on_no_anion": 0, "oxygens_with_two_or_more_hydrogens": 1, "quench_ps": 14.7, "structure_from_learned_potential": {"lattice_angstrom": [[10.97, 0.0, 0.0], [-5.485, 9.5, 0.0], [0.0, 0.0, 27.55]], "sites_fractional": [["W", 0.1631, 0.659, 0.0666], ["S", 0.831, 0.3271, 0.0104], ["S", 0.83, 0.3264, 0.1239], ["W", 0.3305, 0.9932, 0.0659], ["S", 0.9961, 0.6602, 0.0106], ["S", 0.9979, 0.6603, 0.1236], ["W", 0.1635, 0.1593, 0.0672], ["S", 0.8305, 0.8266, 0.0106], ["S", 0.8305, 0.8269, 0.1238], ["W", 0.3302, 0.4923, 0.0668], ["S", 0.9968, 0.1604, 0.011], ["S", 0.9968, 0.1593, 0.124], ["W", 0.4974, 0.826, 0.0661], ["S", 0.1634, 0.4924, 0.0101], ["S", 0.1642, 0.4933, 0.1233], ["W", 0.4967, 0.326, 0.0673], ["S", 0.1627, 0.9931, 0.0098], ["S", 0.1647, 0.992, 0.1226], ["W", 0.6631, 0.6595, 0.0671], ["S", 0.3302, 0.325, 0.0107], ["S", 0.3295, 0.326, 0.124], ["W", 0.8301, 0.9931, 0.0671], ["S", 0.4968, 0.6586, 0.0097], ["S", 0.4959, 0.6601, 0.1234], ["W", 0.6639, 0.1598, 0.0669], ["S", 0.3299, 0.8254, 0.0094], ["S", 0.3313, 0.8274, 0.1222], ["W", 0.8305, 0.4932, 0.0673], ["S", 0.498, 0.1607, 0.0099], ["S", 0.4959, 0.1583, 0.1234], ["W", 0.9968, 0.8261, 0.067], ["S", 0.6638, 0.4929, 0.0105], ["S", 0.6636, 0.4933, 0.124], ["W", 0.9968, 0.3264, 0.0673], ["S", 0.6646, 0.9936, 0.0099], ["S", 0.6624, 0.9924, 0.1234], ["O", 0.9211, 0.5725, 0.7199], ["Ge", 0.1753, 0.5449, 0.2586], ["Ge", 0.8394, 0.6, 0.6711], ["O", 0.9795, 0.2871, 0.5873], ["O", 0.3732, 0.9315, 0.3588], ["Ge", 0.6631, 0.3375, 0.4029], ["O", 0.05, 0.1066, 0.9089], ["O", 0.6551, 0.6915, 0.4231], ["O", 0.4019, 0.6786, 0.4109], ["O", 0.6814, 0.5739, 0.6936], ["Ge", 0.3035, 0.8315, 0.3058], ["O", 0.4586, 0.7685, 0.8936], ["O", 0.5715, 0.3281, 0.3483], ["O", 0.1098, 0.8687, 0.392], ["O", 0.9572, 0.9871, 0.8138], ["O", 0.1778, 0.3356, 0.6557], ["O", 0.8315, 0.0805, 0.5291], ["O", 0.4543, 0.6629, 0.7194], ["Ge", 0.6074, 0.2533, 0.636], ["O", 0.7841, 0.514, 0.415], ["O", 0.3409, 0.9895, 0.456], ["O", 0.6929, 0.8796, 0.7672], ["Ge", 0.5952, 0.0871, 0.2717], ["O", 0.4176, 0.458, 0.3643], ["Ge", 0.1416, 0.1262, 0.2701], ["O", 0.7741, 0.458, 0.6232], ["Ge", 0.1576, 0.4007, 0.5988], ["O", 0.7798, 0.3327, 0.5358], ["O", 0.5324, 0.1932, 0.2471], ["Ge", 0.4499, 0.1432, 0.4885], ["O", 0.3877, 0.453, 0.4673], ["Ge", 0.7671, 0.1178, 0.3735], ["Ge", 0.287, 0.9902, 0.3972], ["O", 0.1644, 0.8652, 0.7336], ["O", 0.1625, 0.5611, 0.594], ["O", 0.1687, 0.7573, 0.8243], ["Ge", 0.9525, 0.9483, 0.876], ["O", 0.9519, 0.0934, 0.7216], ["O", 0.5865, 0.9533, 0.6852], ["O", 0.154, 0.3633, 0.7557], ["O", 0.8617, 0.7355, 0.3499], ["Ti", 0.5785, 0.4122, 0.7294], ["O", 0.6457, 0.1303, 0.3309], ["O", 0.8133, 0.1469, 0.8053], ["O", 0.3249, 0.7784, 0.5318], ["O", 0.9855, 0.6568, 0.5497], ["Ge", 0.0368, 0.2623, 0.4396], ["O", 0.92, 0.7743, 0.4594], ["O", 0.2826, 0.3974, 0.5604], ["Ge", 0.282, 0.3145, 0.5058], ["O", 0.8634, 0.8499, 0.5554], ["O", 0.0548, 0.6087, 0.9085], ["Ge", 0.4076, 0.4261, 0.8599], ["O", 0.1713, 0.0405, 0.2224], ["Ge", 0.9175, 0.0243, 0.5715], ["O", 0.1816, 0.6654, 0.215], ["O", 0.2959, 0.4218, 0.9089], ["Ge", 0.7077, 0.449, 0.8474], ["O", 0.9485, 0.3452, 0.6987], ["O", 0.8482, 0.6219, 0.8468], ["O", 0.2614, 0.2633, 0.8385], ["O", 0.75, 0.2441, 0.4115], ["O", 0.7558, 0.1304, 0.2404], ["Ti", 0.2546, 0.0913, 0.5911], ["O", 0.2277, 0.7896, 0.6419], ["Ge", 0.8042, 0.681, 0.41], ["O", 0.0998, 0.1135, 0.5757], ["O", 0.4217, 0.8681, 0.7706], ["Ge", 0.3391, 0.4982, 0.412], ["Ge", 0.8929, 0.2619, 0.5317], ["O", 0.9497, 0.4502, 0.7993], ["O", 0.5625, 0.8838, 0.584], ["O", 0.5639, 0.4375, 0.8812], ["Ge", 0.9199, 0.2302, 0.2705], ["Ge", 0.0272, 0.7066, 0.8643], ["Ge", 0.3979, 0.2969, 0.3472], ["O", 0.6034, 0.2816, 0.6975], ["O", 0.7292, 0.5651, 0.5316], ["O", 0.1572, 0.396, 0.4012], ["Ge", 0.8788, 0.733, 0.5193], ["O", 0.4576, 0.2156, 0.6066], ["Ge", 0.5805, 0.8017, 0.423], ["Ge", 0.54, 0.8402, 0.7345], ["O", 0.6998, 0.1703, 0.6206], ["Ti", 0.3445, 0.5021, 0.7539], ["O", 0.0255, 0.333, 0.8743], ["O", 0.2022, 0.0388, 0.6549], ["Ge", 0.2379, 0.7822, 0.7661], ["O", 0.6376, 0.4092, 0.7894], ["O", 0.7836, 0.8729, 0.9003], ["O", 0.046, 0.8618, 0.8888], ["O", 0.8321, 0.0053, 0.6277], ["O", 0.997, 0.4147, 0.2621], ["O", 0.5889, 0.8685, 0.4813], ["Ti", 0.192, 0.7375, 0.577], ["O", 0.3477, 0.1998, 0.5224], ["Ge", 0.8563, 0.0303, 0.7761], ["O", 0.8909, 0.1153, 0.4187], ["O", 0.2921, 0.4905, 0.2393], ["Ge", 0.0073, 0.4848, 0.7394], ["O", 0.2443, 0.6516, 0.3114], ["Ge", 0.058, 0.2695, 0.7042], ["O", 0.1275, 0.1983, 0.4754], ["O", 0.96, 0.7652, 0.6498], ["O", 0.3066, 0.2631, 0.2918], ["Ge", 0.8836, 0.3037, 0.8371], ["O", 0.5357, 0.0797, 0.5252], ["O", 0.4049, 0.3876, 0.7306], ["Ge", 0.5034, 0.9042, 0.527], ["Ge", 0.1406, 0.866, 0.6707], ["O", 0.4273, 0.5459, 0.814], ["Ge", 0.1457, 0.2715, 0.8825], ["O", 0.1892, 0.6127, 0.7424], ["O", 0.0464, 0.1967, 0.2439], ["O", 0.2092, 0.9268, 0.5674], ["O", 0.5446, 0.2891, 0.4522], ["O", 0.4442, 0.9145, 0.2636], ["O", 0.9116, 0.1907, 0.3314], ["O", 0.755, 0.3253, 0.8685], ["O", 0.2989, 0.1531, 0.3853], ["Ge", 0.0358, 0.8586, 0.3351], ["Ge", 0.8213, 0.493, 0.5596], ["O", 0.0374, 0.0101, 0.3161], ["O", 0.1466, 0.8392, 0.2923], ["Ge", 0.6693, 0.9981, 0.6289], ["O", 0.6517, 0.9303, 0.379], ["O", 0.0015, 0.3584, 0.4842], ["H", 0.5811, 0.2841, 0.2626], ["H", 0.1817, 0.9637, 0.235], ["H", 0.2771, 0.7248, 0.2039], ["H", 0.3041, 0.4288, 0.2616], ["H", 0.4293, 0.7939, 0.8641], ["H", 0.0738, 0.5384, 0.8949], ["H", 0.7062, 0.818, 0.8785], ["H", 0.3727, 0.6932, 0.907]]}, "structure_after_r2scan": {"lattice_angstrom": [[10.97, 0.0, 0.0], [-5.485, 9.5, 0.0], [0.0, 0.0, 27.55]], "sites_fractional": [["W", 0.1785, 0.6267, 0.0681], ["S", 0.846, 0.2938, 0.0115], ["S", 0.8447, 0.2935, 0.1256], ["W", 0.3462, 0.9608, 0.0671], ["S", 0.0116, 0.6268, 0.0117], ["S", 0.012, 0.627, 0.1251], ["W", 0.179, 0.1268, 0.0682], ["S", 0.8456, 0.7937, 0.0115], ["S", 0.8457, 0.7933, 0.1254], ["W", 0.3454, 0.46, 0.068], ["S", 0.011, 0.127, 0.0122], ["S", 0.0125, 0.1264, 0.1255], ["W", 0.5131, 0.7933, 0.0676], ["S", 0.1775, 0.4592, 0.0115], ["S", 0.1794, 0.4608, 0.1252], ["W", 0.5119, 0.2933, 0.068], ["S", 0.1782, 0.9605, 0.0106], ["S", 0.1805, 0.9595, 0.1241], ["W", 0.6789, 0.6268, 0.0682], ["S", 0.345, 0.2932, 0.011], ["S", 0.3455, 0.2935, 0.1252], ["W", 0.8452, 0.96, 0.0686], ["S", 0.5123, 0.6259, 0.0108], ["S", 0.512, 0.6268, 0.125], ["W", 0.6788, 0.127, 0.0682], ["S", 0.3456, 0.7927, 0.0105], ["S", 0.3473, 0.7949, 0.1239], ["W", 0.8452, 0.4602, 0.0684], ["S", 0.5134, 0.128, 0.0106], ["S", 0.5114, 0.1262, 0.1248], ["W", 0.0123, 0.7936, 0.0681], ["S", 0.6791, 0.4604, 0.0111], ["S", 0.678, 0.4598, 0.1252], ["W", 0.0118, 0.2935, 0.0688], ["S", 0.6798, 0.9611, 0.0113], ["S", 0.678, 0.9597, 0.1252], ["O", 0.9296, 0.5775, 0.7201], ["Ge", 0.1686, 0.5467, 0.2632], ["Ge", 0.8408, 0.6012, 0.6733], ["O", 0.9718, 0.2925, 0.5851], ["O", 0.3632, 0.9342, 0.3597], ["Ge", 0.6567, 0.3428, 0.4042], ["O", 0.0855, 0.1284, 0.9072], ["O", 0.6468, 0.694, 0.4242], ["O", 0.3927, 0.6805, 0.4121], ["O", 0.6826, 0.5788, 0.6944], ["Ge", 0.2939, 0.8317, 0.3066], ["O", 0.5113, 0.7554, 0.884], ["O", 0.5677, 0.3381, 0.35], ["O", 0.1008, 0.876, 0.3935], ["O", 0.9561, 0.016, 0.8162], ["O", 0.1694, 0.3372, 0.6527], ["O", 0.8203, 0.0848, 0.5288], ["O", 0.4583, 0.6837, 0.7153], ["Ge", 0.6006, 0.2611, 0.6351], ["O", 0.7784, 0.5189, 0.4174], ["O", 0.3344, 0.994, 0.4564], ["O", 0.6922, 0.8958, 0.7672], ["Ge", 0.586, 0.0903, 0.274], ["O", 0.4079, 0.4618, 0.3624], ["Ge", 0.1319, 0.127, 0.2702], ["O", 0.7688, 0.4619, 0.6234], ["Ge", 0.1499, 0.4058, 0.5966], ["O", 0.7727, 0.3405, 0.5343], ["O", 0.5151, 0.1881, 0.2488], ["Ge", 0.443, 0.1475, 0.4886], ["O", 0.38, 0.4531, 0.4654], ["Ge", 0.7562, 0.1203, 0.3751], ["Ge", 0.2789, 0.9947, 0.3976], ["O", 0.1646, 0.8763, 0.7332], ["O", 0.1532, 0.5657, 0.5942], ["O", 0.1689, 0.7664, 0.8242], ["Ge", 0.9615, 0.9726, 0.8779], ["O", 0.9503, 0.1013, 0.7218], ["O", 0.5874, 0.974, 0.6854], ["O", 0.1373, 0.384, 0.7504], ["O", 0.8538, 0.7384, 0.351], ["Ti", 0.5615, 0.4176, 0.7271], ["O", 0.6359, 0.1359, 0.3334], ["O", 0.807, 0.1716, 0.7987], ["O", 0.3183, 0.784, 0.5326], ["O", 0.9783, 0.6629, 0.5501], ["Ge", 0.0279, 0.2637, 0.4387], ["O", 0.9111, 0.7806, 0.4605], ["O", 0.2757, 0.4047, 0.5582], ["Ge", 0.2734, 0.3173, 0.5043], ["O", 0.8577, 0.8571, 0.557], ["O", 0.0094, 0.5928, 0.9004], ["Ge", 0.4079, 0.4642, 0.8571], ["O", 0.1575, 0.0414, 0.2219], ["Ge", 0.911, 0.0328, 0.5708], ["O", 0.1776, 0.6744, 0.2225], ["O", 0.2909, 0.4482, 0.9053], ["Ge", 0.7003, 0.4678, 0.8432], ["O", 0.9404, 0.3524, 0.6945], ["O", 0.8424, 0.6387, 0.8362], ["O", 0.2672, 0.3008, 0.8327], ["O", 0.7413, 0.2475, 0.4137], ["O", 0.7476, 0.1372, 0.2432], ["Ti", 0.2469, 0.0968, 0.5902], ["O", 0.2278, 0.7999, 0.6411], ["Ge", 0.7965, 0.6846, 0.4108], ["O", 0.0931, 0.1208, 0.5748], ["O", 0.4226, 0.8833, 0.7705], ["Ge", 0.3304, 0.5003, 0.4105], ["Ge", 0.8837, 0.2671, 0.5298], ["O", 0.9651, 0.4696, 0.7999], ["O", 0.5561, 0.8911, 0.585], ["O", 0.5648, 0.473, 0.8765], ["Ge", 0.9117, 0.2337, 0.2732], ["Ge", 0.016, 0.7155, 0.8588], ["Ge", 0.3922, 0.3006, 0.3467], ["O", 0.586, 0.2841, 0.6961], ["O", 0.7212, 0.5722, 0.5333], ["O", 0.1482, 0.3975, 0.4004], ["Ge", 0.8707, 0.7396, 0.5203], ["O", 0.4524, 0.2233, 0.6042], ["Ge", 0.5713, 0.8032, 0.4236], ["Ge", 0.5412, 0.8582, 0.7339], ["O", 0.6945, 0.1806, 0.6186], ["Ti", 0.3373, 0.5266, 0.7499], ["O", 0.0016, 0.3147, 0.8752], ["O", 0.1963, 0.0445, 0.654], ["Ge", 0.2386, 0.7942, 0.7663], ["O", 0.6203, 0.4148, 0.7865], ["O", 0.802, 0.9062, 0.9075], ["O", 0.0436, 0.8726, 0.8842], ["O", 0.8287, 0.0177, 0.6274], ["O", 0.9897, 0.4186, 0.2682], ["O", 0.5807, 0.8675, 0.4827], ["Ti", 0.1848, 0.7434, 0.5771], ["O", 0.3381, 0.2027, 0.5219], ["Ge", 0.8531, 0.0497, 0.7768], ["O", 0.8779, 0.1155, 0.4212], ["O", 0.2865, 0.4947, 0.2439], ["Ge", 0.017, 0.4858, 0.7394], ["O", 0.2359, 0.6533, 0.3165], ["Ge", 0.0462, 0.2728, 0.7001], ["O", 0.1173, 0.1999, 0.4753], ["O", 0.9575, 0.7668, 0.6503], ["O", 0.2988, 0.2627, 0.2919], ["Ge", 0.8792, 0.3206, 0.8365], ["O", 0.5289, 0.0836, 0.5255], ["O", 0.3925, 0.4074, 0.7275], ["Ge", 0.4975, 0.9087, 0.5274], ["Ge", 0.1374, 0.872, 0.6706], ["O", 0.4187, 0.5771, 0.8094], ["Ge", 0.1487, 0.2907, 0.8796], ["O", 0.1973, 0.629, 0.7403], ["O", 0.0376, 0.201, 0.246], ["O", 0.2005, 0.9317, 0.5671], ["O", 0.5396, 0.296, 0.4541], ["O", 0.4385, 0.9168, 0.2666], ["O", 0.9017, 0.1902, 0.334], ["O", 0.7439, 0.3408, 0.8631], ["O", 0.2961, 0.1605, 0.3868], ["Ge", 0.0279, 0.8623, 0.3359], ["Ge", 0.8144, 0.4989, 0.5597], ["O", 0.0298, 0.0143, 0.3174], ["O", 0.1379, 0.8416, 0.2937], ["Ge", 0.6655, 0.0097, 0.6285], ["O", 0.6404, 0.9326, 0.3802], ["O", 0.996, 0.3635, 0.4832], ["H", 0.5829, 0.2871, 0.2476], ["H", 0.1721, 0.9661, 0.2332], ["H", 0.2578, 0.7082, 0.201], ["H", 0.2961, 0.4285, 0.2648], ["H", 0.4801, 0.7907, 0.8583], ["H", 0.0939, 0.5859, 0.9016], ["H", 0.7154, 0.8687, 0.8891], ["H", 0.478, 0.7757, 0.9132]]}, "definitions": "The barrier for holes is the channel's valence edge less the insulator's, and that for electrons is the insulator's conduction edge less the channel's. By our own rule, the glass's valence edge passes over one filled level for every 20 anions, which in oxides usually puts it 0.2 to 0.7 eV under the highest, and with nitrogen can put it further. Its conduction edge passes over up to as many empty levels that are spread over fewer than ten atoms.", "run_times": ["r²SCAN and HSE06 on the channel in our DFT code, 2 runs (3 to 12 atoms): 22 to 28 s each on 16 vCPUs (AMD EPYC, Intel Xeon).", "melt, quench and vibrations of the glass with PET-MAD, 6 runs (114 atoms): 1,868 to 2,656 s each on 4 vCPUs (AMD EPYC).", "r²SCAN relaxation of the glass in our DFT code, 6 runs (114 atoms): 169 to 753 s each on 16 vCPUs (AMD EPYC).", "levels of the glass in our DFT code, once with HSE06 and twice with dielectric-dependent PBE0, 6 runs (114 atoms): 479 to 889 s each on 16 vCPUs (AMD EPYC, Intel Xeon).", "melt and quench of the film with PET-MAD, 16 runs (135 atoms): 2,053 to 2,672 s each on 4 vCPUs (AMD EPYC).", "relaxation of the sheet on the film with PET-MAD and D3, 16 runs (171 atoms): 471 to 652 s each on 4 vCPUs (AMD EPYC).", "r²SCAN+rVV10 relaxation of the stack in our DFT code, 16 runs (171 atoms): 88 to 171 s each on 16 vCPUs (AMD EPYC, Intel Xeon)."]}